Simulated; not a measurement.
{"formula": "Sc14HfZr", "space_group": "Amm2", "property": "relaxed structure and formation energy", "method": {"name": "r²SCAN", "program": "dft", "known_error": "On alloys and other crystals with few anions or none in our tests, it missed measured formation enthalpies by 0.05 eV per atom and volumes by 1.5% on average. Its competing phases and elements may have used any of our builds. Put on one zero, their energies agreed within 0.13 meV per atom in nine of ten, but about one magnetic run in fifty ended in another state."}, "notes": ["A learned potential took the relaxation's first steps, and DFT finished it. No distortion of lower symmetry was looked for, except any that an order of spins or orbitals brings, so the crystal may be unstable against one.", "The values with spin–orbit coupling rest on a further run, with no atom moved and the spins started along c. All the others leave it out.", "The hull is built from a list of measured and predicted phases of these elements, in the same method. Most of those were relaxed by a learned potential and then loosely by DFT, which in a few left the potential's cell as it was.", "In our tests the cohesive energies of 22 transition metals missed by 0.4 eV per atom on average, and a compound carries its elements' errors in proportion.", "The states at the Fermi level are averaged over about 0.1 eV.", "A label such as Sc1 counts that element's sites, in the structure's order.", "The formation energy is relative to hcp Sc (ferromagnetic in r²SCAN, unlike the real metal; the moments lower that metal by about 40 meV per Sc atom), hcp Hf and ω-Zr (lower in r²SCAN than its usual form).", "Our list of phases has no other structure of this formula, so none was compared.", "r²SCAN can give a metal moments that are too large, or that the real one lacks, and can choose the wrong order."], "caution": "Some of these results are doubtful; see the notes after them.", "values": {"formation_energy_eV_per_atom": 0.009, "energy_above_hull_meV_per_atom": 12, "cohesive_energy_eV_per_atom": 4.27, "band_gap_eV": 0.0, "states_at_fermi_level_per_eV_per_atom": 0.86, "unenhanced_sommerfeld_coefficient_mJ_per_K2_per_mol_of_atoms": 2.02, "density_g_per_cm3": 3.8, "volume_Å3_per_atom": 24.58, "magnetic_order": "ferromagnetic", "kind_of_order_is_decided_in_this_method": false, "net_moment_μB_per_formula_unit": 7.87, "formation_energy_with_spin_orbit_eV_per_atom": 0.008, "band_gap_with_spin_orbit_eV": 0.0, "states_at_fermi_level_with_spin_orbit_per_eV_per_atom": 0.87, "dimensions_of_bonding": 3, "is_polar": true, "nearest_neighbours_Å": {"Sc–Hf": 3.18, "Sc–Zr": 3.18, "Sc–Sc": 3.19}, "neighbours": {"Sc1, Sc2 and Sc5": "12 Sc at 3.27 to 3.31 Å [anticuboctahedron]", "Sc3": "1 Zr at 3.20 Å and 11 Sc at 3.21 to 3.31 Å [anticuboctahedron]", "Sc4": "1 Hf at 3.18 Å and 11 Sc at 3.20 to 3.32 Å [anticuboctahedron]", "Sc6": "8 Sc at 3.19 to 3.28 Å, 2 Hf at 3.26 and 3.32 Å and 2 Zr at 3.27 and 3.31 Å [anticuboctahedron]", "Sc7": "1 Hf at 3.18 Å, 1 Zr at 3.18 Å and 10 Sc at 3.19 to 3.32 Å [anticuboctahedron]", "Hf": "10 Sc (6 at 3.18, 2 at 3.26 and 2 at 3.32 Å) and 2 Zr at 3.28 Å [anticuboctahedron]", "Zr": "10 Sc at 3.18 to 3.31 Å and 2 Hf at 3.28 Å [anticuboctahedron]"}, "lowest_mixture_of_other_formulas": [{"formula": "Sc", "share_of_atoms": 0.869}, {"formula": "HfZr2", "space_group": "P6/mmm", "share_of_atoms": 0.094, "formation_energy_eV_per_atom": -0.03, "structure_is_from": "OQMD"}, {"formula": "ScHf5", "space_group": "P-62m", "share_of_atoms": 0.037, "formation_energy_eV_per_atom": -0.006, "structure_is_from": "the Materials Project"}], "energy_above_that_mixture_meV_per_atom": 12}, "structure": {"cell": {"a": 10.518, "b": 6.556, "c": 11.404}, "sites": [["Sc", "2a", 0, 0, 0], ["Sc", "2a", 0, 0, 0.5], ["Sc", "4c", 0.2548, 0, 0.1649], ["Sc", "4c", 0.2563, 0, 0.6643], ["Sc", "4d", 0, 0.2501, 0.2495], ["Sc", "4e", 0.5, 0.2496, 0.2514], ["Sc", "8f", 0.2565, 0.2493, 0.4175], ["Hf", "2b", 0.5, 0, 0.4987], ["Zr", "2b", 0.5, 0, 0.9993]], "relaxed_in": "r²SCAN", "before_relaxation": {"source": "a calculated one from the Alexandria database", "space_group": "Amm2", "cell": {"a": 10.276, "b": 6.576, "c": 11.443}, "sites": [["Sc", "2a", 0, 0, 0], ["Sc", "2a", 0, 0, 0.5001], ["Sc", "4c", 0.2518, 0, 0.1653], ["Sc", "4c", 0.2534, 0, 0.6649], ["Sc", "4d", 0, 0.25, 0.2497], ["Sc", "4e", 0.5, 0.2493, 0.2514], ["Sc", "8f", 0.255, 0.2493, 0.4175], ["Hf", "2b", 0.5, 0, 0.4989], ["Zr", "2b", 0.5, 0, 0.9993]]}}, "notes_on_the_results": {"notes": ["The relaxed crystal is itself among the listed phases, one from Alexandria.", "The magnetic order is undecided, since the lowest states are too close to rank with confidence."]}, "run_times": {"relaxation_and_ground_state": ["The learned potential PET-MAD, first guess at the structure, which DFT may not use (16 atoms): 13 s on 4 vCPUs (AMD EPYC).", "r²SCAN single point, 2 runs (16 atoms): 28 s (120 k-points, light settings) and 41 s (24 k-points, spin-polarised) on 4 vCPUs.", "r²SCAN single point, 49 runs (spin-polarised): from 23 s (16 atoms, 120 k-points, light settings) to 5.1 min (32 atoms, 300 k-points) on 16 vCPUs (AMD EPYC), summing to 55 min.", "r²SCAN relaxation, 2 runs (spin-polarised, 5 steps): 62 s (16 atoms, 108 k-points) and 6.7 min (32 atoms, 300 k-points) on 16 vCPUs (AMD EPYC).", "r²SCAN single point, with its SCF unconverged (32 atoms, 72 k-points, spin-polarised, light settings): 27 min on 16 vCPUs (AMD EPYC).", "r²SCAN single point (32 atoms, 72 k-points, spin-polarised, light settings): 54 min on 32 vCPUs (AMD EPYC).", "r²SCAN single point with band energies (16 atoms, 600 k-points, bands at 123 k-points, spin-polarised): 2.4 min on 16 vCPUs (AMD EPYC).", "r²SCAN single point with density of states (16 atoms, 75 k-points, 600-point k-mesh for the density of states, spin-polarised): 50 s on 16 vCPUs (AMD EPYC).", "r²SCAN+SOC single point with density of states (16 atoms, 75 k-points, 600-point k-mesh for the density of states): 2.5 min on 16 vCPUs (AMD EPYC).", "Together these used 54 vCPU-hours."]}}